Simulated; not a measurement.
{"formula": "Sr8GaSn2", "space_group": "C2/m", "property": "magnetic ground state among collinear orders", "method": {"name": "r²SCAN", "program": "dft", "known_error": "On metals with no moment on V to Ni or in an f shell in our tests, it told rightly whether a magnet has a net moment or is an antiferromagnet in 4 of 7, gave moments to 7 of 18 that have no magnetic order, and made weak magnets' moments several times too large. Its competing phases and elements may have used any of our builds. Put on one zero, their energies agreed within 0.13 meV per atom in nine of ten, but about one magnetic run in fifty ended in another state."}, "notes": ["The moments are spins alone, and a site's is that within a sphere whose radius is about 0.4 of its atom's shortest bond.", "A label such as Sr1 counts that element's sites, in the structure's order.", "The values with spin–orbit coupling rest on a further run, with no atom moved and the spins started along c. All the others leave it out."], "caution": "Some of these results are doubtful; see the notes after them.", "structure": {"cell": {"a": 20.923, "b": 5.62, "c": 7.717, "beta": 104.46}, "sites": [["Sr", "4i", 0.0913, 0, 0.4389], ["Sr", "4i", 0.158, 0, 0.9638], ["Sr", "4i", 0.2884, 0, 0.6914], ["Sr", "4i", 0.4689, 0, 0.2025], ["Ga", "2a", 0, 0, 0], ["Sn", "4i", 0.3113, 0, 0.2759]], "relaxed_in": "r²SCAN", "starting_structure": "a calculated one from the Alexandria database"}, "values": {"magnetic_order": "antiferromagnetic", "kind_of_order_is_decided_in_this_method": false, "net_moment_μB_per_formula_unit": 0.0, "site_moments_μB": {"Sr1": [0.14, -0.14], "Sr3": [0.05, -0.05], "Sr4": [0.08, -0.08], "Ga": [0.19, -0.19]}, "with_spin_orbit": {"sizes_of_spin_moments_μB": {"Ga": 0.19}}, "without_it_on_the_same_k_points": {"sizes_of_spin_moments_μB": {"Ga": 0.19}}, "list_of_orders": [{"order": "the ground state's order (spins opposed in none of the Ga–Ga pairs at 5.62 Å, none at 7.71 Å and all at 10.85 Å)", "energy_meV_per_magnetic_atom": -1.3}, {"order": "parallel spins on Ga with Sr1 and Sr3 opposed", "energy_meV_per_magnetic_atom": 0}, {"order": "spins opposed in none of the Ga–Ga pairs at 5.62 Å, half at 7.71 Å and all at 10.85 Å", "energy_meV_per_magnetic_atom": 7.4}, {"order": "spins opposed in none of the Ga–Ga pairs at 5.62 Å, all at 7.71 Å and all at 10.85 Å", "energy_meV_per_magnetic_atom": 9.8}, {"order": "spins opposed in all of the Ga–Ga pairs at 5.62 Å, all at 7.71 Å and half at 10.85 Å", "energy_meV_per_magnetic_atom": 16.5}]}, "ground_state": {"method": "r²SCAN", "program": "dft", "energy_above_hull_meV_per_atom": 56}, "notes_on_the_results": {"notes": ["By their coarse meshes of k-points, the list's energies can be several meV off.", "The magnetic order is undecided, since the lowest states are too close to rank with confidence. One of them has a net moment of 2.8 μB per formula unit, and the values are for another. Spins are opposed in all of the Ga–Sr1 pairs at 3.45 Å and in none of the Sr1–Sr1 pairs at 4.16 Å. The spins form alternating (101) layers, 3.3 Å apart. DFT often gives a metal weak moments that the real one lacks, so this one's may not be real.", "This is the lowest state found from eight collinear starts. The list's distances and energies, per magnetic atom, are from rougher runs with fewer k-points, on the structure relaxed from parallel spins. With the two compared states relaxed and with the full k-points, this state lies 1.9 meV per magnetic atom below the state whose large Ga spins are parallel. The list leaves out further states, from +13.3 up. The atoms that count as magnetic here are 1/4 of the Sr and all of the Ga."]}}